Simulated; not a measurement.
{"formula": "Tl3TaSe4", "space_group": "I-43m", "property": "lattice thermal conductivity", "of": {"temperature_K": 600}, "method": {"name": "the phonons' Boltzmann equation with three-phonon, four-phonon and isotope scattering, and wave-like tunnelling between branches, on forces from r²SCAN+rVV10", "program": "The DFT code, phono3py 4.13 and FourPhonon 1.3, with our own scripts for the force constants", "known_error": "In our tests near 300 K, some in PBEsol, crystals that were too anharmonic for this method or had imaginary modes came out at 0.3 to 4 times the measured value."}, "notes": ["The crystal is taken as perfectly ordered, and any mixing of its elements on one kind of site, as in a solid solution, would usually lower the conductivity, and greatly if their masses differ widely.", "Wavevectors q are in the reciprocal axes of the conventional cell.", "The vibrations are calculated without spin–orbit coupling, which can shift them with such heavy atoms.", "The remaining notes are on the crystal's structure and ground state.", "The gap in r²SCAN+rVV10 is typically 20 to 30% too narrow, by our tests.", "With spin–orbit coupling a gap in r²SCAN+rVV10 is usually too narrow, so it needn't be nearer the real one than the gap without."], "caution": "Some of these results are doubtful; see the notes after them.", "structure": {"cell": {"a": 7.873}, "sites": [["Tl", "6b", 0, 0.5, 0.5], ["Ta", "2a", 0, 0, 0], ["Se", "8c", 0.176, 0.176, 0.176]], "relaxed_in": "r²SCAN+rVV10", "starting_structure": "a calculated one from the Materials Project"}, "values": {"conductivity_W_per_m_K": null}, "ground_state": {"method": "r²SCAN+rVV10", "program": "dft", "energy_above_hull_meV_per_atom": 0, "magnetic_order": "none"}, "notes_on_the_results": {"notes": ["The conductivity isn't settled, since at 600 K the calculated widths of its phonons are on average 35.7% of their frequencies, counting none as over 100%, and we trust this perturbation theory only up to 8%. Without four-phonon scattering, whose calculated rates are unsure once they are so high, the mean width would be 14.7%. The fitted force constants give no imaginary phonon.", "The solution itself came to 0.19 W/(m K), as a mean over directions. That and the figures below may be far off, and count as no values. In our tests, crystals that were too anharmonic mostly came out at 0.4 to 0.9 times their measured conductivities, but CuI at 4 times. The force constants were fitted to the forces in 78 randomly displaced supercells, with Born charges found by perturbation theory with r²SCAN.", "The heat capacity is 1.35 MJ/(m³ K). In displacements as large as classical thermal motion's, the cubic forces are 27% of the harmonic ones. The strongest bonds set that figure, which says little of a loosely held atom. Over all the modes, most of which carry little heat, the phonons' widths are on average 35.7% of their frequencies, and would be 14.7% without four-phonon scattering. Four-phonon collisions make 49% of the scattering of those that carry the heat.", "Half of the heat is carried by phonons below 29 cm⁻¹, and nine tenths below 73, in a spectrum that reaches 282 and whose widest gap runs from 111 to 250. Half is carried by free paths of over 0.47 nm, in modes that hold 3.0% of the heat capacity. Half is carried by phonons that are faster than 0.86 km/s, and half by those that live longer than 0.49 ps. These medians follow whichever modes still carry the heat, so more scattering can raise them.", "By frequency, in steps of 10 cm⁻¹ from zero, the shares of the heat are 18, 24, 10, 6, 9, 9, 9, 9 and 1%, with 4% above 90. By branch, counted from the lowest at each wavevector, the first 6 carry 9, 25, 10, 3, 5 and 3%, and the other 18 together 44%.", "These are the 8 modes with the largest shares of the heat on this mesh of 1,331 wavevectors, each with its number of equivalent wavevectors, its frequency, speed and lifetime, and their joint share: branch 2 at q = (1/11, 1/11, 0), ×12, 8 cm⁻¹, 1.5 km/s, 6.7 ps, 10.6%; branch 2 at q = (2/11, 1/11, 1/11), ×24, 11 cm⁻¹, 1.4 km/s, 2.5 ps, 5.2%; branch 3 at q = (1/11, 1/11, 0), ×12, 12 cm⁻¹, 2.0 km/s, 1.2 ps, 3.5%; branch 1 at q = (1/11, 1/11, 0), ×12, 4 cm⁻¹, 0.80 km/s, 6.8 ps, 3.3%; branch 2 at q = (3/11, 1/11, 0), ×24, 11 cm⁻¹, 1.4 km/s, 1.4 ps, 2.7%; branch 9 at q = (4/11, 3/11, 1/11), ×48, 50 cm⁻¹, 1.4 km/s, 0.56 ps, 2.0%; branch 1 at q = (2/11, 1/11, 1/11), ×24, 10 cm⁻¹, 1.2 km/s, 1.2 ps, 1.9%; branch 2 at q = (3/11, 2/11, 1/11), ×48, 16 cm⁻¹, 0.97 km/s, 0.64 ps, 1.1%. The modes nearest Γ also stand for the longer waves that the mesh misses, so their shares, and those of the lowest frequencies, depend on the mesh. The four-phonon rates are sampled at random, so the lifetime and share of a mode that is scattered mostly that way can be far off.", "It would be 32% higher without four-phonon scattering, 1% higher with one isotope of each element, and the same by relaxation times. Tunnelling between modes gives 80% of it, or 0.15 W/(m K), which is left out of the shares of the heat above. In grains of 100 nm, whose walls scatter every phonon, it is 0.19 W/(m K), or 100% as much. That includes 0.15 W/(m K) of tunnelling, which was calculated again with the walls' scattering added to the modes' widths. Of the heat in those grains, tunnelling aside, half is carried below 30 cm⁻¹ and nine tenths below 73, and the lowest three branches carry 43%. Tunnelling isn't calculated again for the mean values without four-phonon scattering and with one isotope of each element, but is held at 0.15 W/(m K).", "By the fitted force constants, the lowest optical mode at Γ is 28 cm⁻¹, with 79% of its kinetic energy on Tl and 21% on Se; and the lowest mode of the waves that double the cell, at H, is 7 cm⁻¹, with 89% of its kinetic energy on Tl and 11% on Se. Under 40 cm⁻¹ the fit can be off by tens of cm⁻¹, and can hide a weak instability. A mode can be low because its atoms are heavy, so these shares needn't show which atom is held most loosely.", "At 600 K its phonons are strongly damped. Heat then also shifts their frequencies, which is left out, and can change the value by a third or more.", "In its harmonic spectrum, by frozen waves, a mode at Γ or on the zone's boundary is too soft, beside the calculation's noise, to be sure of its frequency or that it's real."]}, "run_times": {"this_property": ["Drawing of randomly displaced supercells: 1 s on 4 vCPUs (Intel Xeon).", "r²SCAN+rVV10 single point, 74 runs: from 9 s (24 atoms, 12 k-points) to 28 s (40 atoms, 16 k-points) on 16 vCPUs, summing to 20 min.", "r²SCAN+rVV10 single point, 8 runs (24 atoms, 9 k-points): 24 to 35 s each on 4 vCPUs (AMD EPYC), summing to 4.1 min.", "r²SCAN DFPT permittivity and Born charges with their ground state (8 atoms, 4×4×4 k-mesh, further k-points of its own for the field's response): 55 s on 4 vCPUs (AMD EPYC).", "phono3py and FourPhonon, phonon Boltzmann transport with three-phonon scattering and randomly sampled four-phonon processes, after a fit of force constants to given forces (8 atoms, 1,331 three-phonon q-points): 90 s on 16 vCPUs (Intel Xeon).", "Together these used 6.0 vCPU-hours."]}}